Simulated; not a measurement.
{"material": "amorphous Ta₄₈Al₂₇Hf₂₅ oxide", "nominal_atomic_percent": {"Al": 8.7, "Hf": 8.05, "O": 67.79, "Ta": 15.46}, "how_its_cells_were_made": "The learned potential PET-MAD-S 1.6 cooled 6 melts of about 99 atoms (starting temperature 4100 to 4500 K) at 90 to 99 K/ps, with its pressure corrected to DFT's, to 45% of their starting temperature, and then to 300 K in a few ps. VASP, in r²SCAN+rVV10 without spin, then relaxed each glass's atoms and volume at 0 K. Springs kept the hot anions from pairing. So fast a quench leaves more disorder than a real glass has, and the composition may really crystallise or unmix.", "cell": "Number 4 of 6. One cell's values scatter about the glass's.", "atoms_in_the_cell": {"Al": 9, "Hf": 8, "O": 67, "Ta": 15}, "structure": {"method": "A learned potential's quench, last relaxed in r²SCAN+rVV10 by our DFT code.", "cubic_cell_side_angstrom": 10.863, "positions_angstrom": {"Al": [[8.27, 7.63, 10.07], [5.18, 3.54, 3.65], [0.16, 9.58, 7.79], [1.22, 6.82, 4.43], [3.33, 9.04, 3.58], [5.43, 9.23, 6.37], [0.68, 3.76, 0.11], [9.98, 9.79, 0.05], [7.31, 5.41, 1.81]], "Hf": [[7.09, 5.23, 4.94], [5.27, 6.57, 8.64], [3.71, 1.42, 6.05], [2.69, 2.54, 9.31], [9.55, 6.89, 6.69], [10.78, 1.11, 2.16], [8.45, 10.55, 6.42], [6.9, 10.19, 9.3]], "O": [[3.2, 2.87, 7.32], [8.89, 6.41, 8.8], [2.35, 5.86, 5.3], [0.1, 2.41, 3.87], [9.48, 8.67, 7.51], [6.35, 3.27, 5.37], [8.44, 1.35, 2.74], [4.99, 10.14, 9.44], [2.97, 8.51, 10.04], [0.93, 3.43, 5.94], [9.74, 0.76, 0.35], [6.43, 4.89, 8.8], [2.67, 0.55, 8.93], [4.87, 5.19, 4.45], [10.68, 5.25, 10.86], [6.86, 6.64, 3.08], [1.64, 8.41, 3.67], [4.07, 6.14, 10.21], [0.35, 5.88, 7.07], [9.08, 5.1, 2.15], [8.27, 9.38, 10.5], [9.47, 7.83, 2.73], [4.47, 3.1, 9.96], [8.17, 6.59, 0.61], [8.39, 0.57, 8.35], [6.12, 4.8, 0.7], [2.39, 3.79, 0.26], [3.59, 5.6, 7.42], [6.89, 0.61, 5.39], [3.54, 5.8, 1.71], [6.99, 0.81, 10.85], [0.49, 5.63, 3.35], [8.42, 4.88, 6.75], [6.3, 8.84, 4.87], [1.78, 9.04, 7.63], [10.1, 7.95, 10.63], [4.51, 8.09, 7.46], [10.73, 3.16, 1.61], [3.95, 8.09, 4.92], [4.84, 0.41, 1.45], [3.65, 10.73, 3.9], [1.48, 4.18, 8.79], [3.87, 2.44, 4.34], [8.84, 3.9, 4.48], [9.09, 1.56, 5.58], [4.31, 10.54, 6.8], [8.95, 3.14, 9.41], [10.81, 1.88, 7.69], [7.14, 9.62, 2.31], [6.8, 4.16, 3.12], [10.69, 9.86, 1.78], [8.27, 6.92, 5.13], [6.63, 7.83, 9.36], [1.94, 0.82, 5.78], [5.99, 6.23, 6.48], [0.14, 0.09, 3.99], [6.88, 9.61, 7.32], [4.29, 3.19, 2.09], [6.01, 1.71, 3.2], [1.21, 7.23, 1.23], [10.54, 10.63, 6.48], [3.76, 8.55, 1.96], [1.97, 1.17, 1.95], [10.77, 7.71, 5.19], [8.92, 9.5, 4.59], [0.71, 2.19, 10.14], [10.72, 10.37, 9.35]], "Ta": [[6.8, 0.54, 1.77], [4.2, 6.41, 5.73], [10.18, 6.62, 1.12], [3.7, 1.3, 2.62], [1.79, 4.68, 7.06], [7.57, 2.09, 4.45], [3.32, 9.69, 8.58], [10.27, 4.11, 3.27], [8.21, 4.68, 8.57], [10.63, 9.15, 3.66], [4.31, 4.4, 0.5], [0.23, 1.57, 5.74], [7.57, 8.29, 3.68], [9.96, 1.45, 9.31], [3.02, 7.35, 0.76]]}}, "density": {"method": "The volume that VASP's r²SCAN+rVV10 gave after the learned potential's quench.", "known_error": "It was 4% from the measured density (root mean square) in 45 oxide glasses and dense films.", "g_per_cm3": 7.07}, "thermal_conductivity": {"method": "Calculated by the harmonic theory of Allen and Feldman, in r²SCAN+rVV10 without spin, by our plane-wave PAW DFT code. That relaxed the cell's atoms again at its volume, to 0.003 eV/Å, and found its force constants by perturbation theory, at 500 eV and Γ. They were interpolated to 4×4×4 wavevectors, with the long-ranged forces of the Born charges. A mode's diffusivity sums its couplings to the others by the heat flux, and we gave that sum's delta function a Gaussian's standard deviation of 1.2 meV, which is four spacings of the lower half of the modes. The modes have Bose–Einstein statistics, and the structure is frozen at every temperature. Anharmonicity, the long free paths of sound waves, any electrons' heat and a film's interfaces are left out.", "known_error": "It usually reads low, and it failed its check on films. For about 55 bulk oxide glasses at room temperature, it gave a median 0.8 of the measured value, and 0.65 to 1.1 for eight in ten. About a quarter of those were measured as diffusivities, which we multiplied by our own heat capacities. For 19 oxide and nitride films the median was 0.8 too, but that range was 0.5 to 1.6, and it predicted the changes between one laboratory's films no better than assuming none. In–Zn and In–Ga–Zn oxides read 0.45 to 0.75, and no oxide of Hf or Zr could be checked. Other temperatures are nearly unchecked, and the cold values can be much lower still, as Si₃N₄'s was at 100 K.", "at_300_k_w_per_m_k": 0.739, "along_x_y_and_z_at_300_k_w_per_m_k": [0.697, 0.801, 0.718], "by_temperature_w_per_m_k": {"100 K": 0.357, "150 K": 0.494, "200 K": 0.599, "250 K": 0.678, "300 K": 0.739, "400 K": 0.82, "500 K": 0.868, "600 K": 0.898}}, "dielectric_response": {"method": "Perturbation theory in r²SCAN+rVV10 by our DFT code, on a shifted 2×2×2 mesh, with the ions' part from the harmonic modes at Γ. One soft mode can dominate that part in a cell.", "known_error": "These weren't themselves checked against measurements. In 356 oxide cells both constants were a median 2% above those of a method in VASP, whose static constant erred by about 25% against measured oxides. That one was 1.6 to 1.8 times too high for five of nine films with much La or Zr, and only 0.4 to 0.6 of the four highest measured constants, those of Nb₂O₅, SrTa₂O₆, LaLuO₃ and a bismuth borate.", "electronic_dielectric_constant": 3.89, "static_dielectric_constant": 16.7, "mean_born_charges_e": {"Al": 3.17, "Hf": 4.93, "O": -2.3, "Ta": 5.75}}, "run_times": ["r²SCAN+rVV10 relaxation, perturbation theory with a field and Allen–Feldman sums in our DFT code (99 atoms): 599 s on 16 vCPUs (AMD EPYC)."]}